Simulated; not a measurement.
{"material": "A monolayer of Al₂SSe₂ (Se–Al–S–Al–Se from the bottom), of α-In₂Se₃'s type", "series": ["Monolayers of α-In₂Se₃'s type, with Se–X–S–X–Se from the bottom: the element X changes", "Monolayers of α-In₂Se₃'s type, with Se–Al–X–Al–Se from the bottom: the element X changes", "Monolayers of α-In₂Se₃'s type, with X–Al–S–Al–Se from the bottom: the element X changes", "Monolayers of α-In₂Se₃'s type, with Se–Al–S–X–Se from the bottom: the element X changes"], "method": "Plane-wave PAW DFT in VASP, with static nuclei and a dipole correction, for a free-standing layer. It's relaxed in r²SCAN+rVV10 at 500 eV and 9×9 k-points, and everything is relaxed again in each of r²SCAN, PBEsol and LDA. The polar form's lattice is relaxed. HSE06 gives single points on the r²SCAN+rVV10 structures, at 350 eV and 9×9 k-points. Levels are generalised Kohn–Sham ones, on the mesh and the lines of symmetry, or for HSE06 on its mesh and at the main method's edges and valleys. Spin–orbit coupling is left out unless it's named, and starts with spin were tried in r²SCAN+rVV10. The layer's type of structure is assumed, and it may never have been made in that form. The polar form is tested by shaking it and relaxing it again without symmetry, in one cell. A reversal is the same in every cell, on the polar form's lattice. Its path is a climbing-image elastic band without symmetry, by way of the lowest of several forms that lie midway between the polarities. Any other of those that lies under that band's top gets a band too, and the lowest top, to within 1%, is the barrier. It's tested for a lower way beside it, by its curvatures or, if it's a midway form, by a shake. HSE06's barrier is only the highest of its energies at the summits and wells of r²SCAN+rVV10's path, and not its own saddle's. Real layers switch by nuclei and moving walls, so the barrier gives no coercive field or Curie temperature. The FFT grids are set by hand, so that compared runs share them, and VASP warns wherever one is under its accurate size.", "definitions": "The cell is hexagonal, with 5 atoms. In the polar form the planes are stacked as AbBcA from the bottom, so that the lower metal is fourfold and the upper one sixfold, and reversal swaps those. The polar shift is the middle anion's height over the metals' mean. A metal counts as sixfold if its second distance to that anion is under 1.38 times its first, unless both metals' are over 1.3 times and they have slid over 0.3 of the lattice constant from the stacking AbCaB. The potential's step is the electrostatic potential in the vacuum above less that below, and so is positive where the dipole points up. An electron's vacuum level is that much higher below than above. The polarisation is the dipole per area, which is ε₀ times the step. The barrier is the top of the path over the polar form, with that form's lattice held.", "known_errors": ["Against measurements, r²SCAN+rVV10's mean absolute error, as a share of their mean, is 0.4% for lattice constants (16 values; 8% in changes between like cases, with 15 of 16 the right way; mark met); 21% for polar displacements in the types of NbOI₂ and CuInP₂S₆ (8 values, mostly too low; 33% in changes between like cases, with 5 of 5 the right way; mark missed); 5% for the metals' pairing in NbOI₂'s type (3 values, mostly too high; 16% in changes between like cases, with 3 of 3 the right way; mark met); and it's right on whether one cell is polar, antipolar or centred for 17 of 17 compounds (mark met). The marks are our own, and were set beforehand. Nearly all those measurements are of bulk crystals, and some at room temperature. They don't include the lattices of SnS, SnSe, GeS or GeSe, on which the methods differ far more.", "Polarisations and barriers weren't checked against measurements. In an early sample of these monolayers, r²SCAN+rVV10's barriers differ from the RPA's by 4.6% (4 cases, mostly above, and 8% at worst). A barrier depends steeply on the lattice. Repeats with other shakes and four times the search found no lower form, and moved the relaxed barriers by up to 0.2 meV a cell in SnS, GeSe and In₂Se₃, and 2.5 meV (0.9%) in CuInP₂S₆.", "In an early sample, Quantum ESPRESSO differs from VASP by 0.1% (2 cases, mostly below, and 0.8% at worst) in the polarisation, and 3.0% (2 cases, and 47% at worst) in the barrier. Each such percentage is the sum of the differences' sizes over the sum of the values'. A later case can differ by more than the sample's worst.", "Band edges and gaps weren't checked against measurements. These methods' gaps, HSE06's included, are usually under a free layer's quasiparticle gap."], "verdict": {"r²SCAN+rVV10": "The polar form is a local minimum.", "r²SCAN": "The polar form is a local minimum.", "PBEsol": "The polar form is a local minimum.", "LDA": "The polar form is a local minimum.", "methods_agree_on_whether_it_has_a_stable_polar_form": "yes"}, "form_relaxed_from_a_polar_start": {"r²SCAN+rVV10": {"lattice_A": [3.7], "thickness_A": 6.01, "polar_shift_A": 0.341}, "r²SCAN": {"lattice_A": [3.712], "thickness_A": 6.0, "polar_shift_A": 0.341}, "PBEsol": {"lattice_A": [3.689], "thickness_A": 6.04, "polar_shift_A": 0.361}, "LDA": {"lattice_A": [3.663], "thickness_A": 6.01, "polar_shift_A": 0.361}, "r²SCAN+rVV10_bonds_A": ["Al: 1 S at 2.17, 3 Se at 2.42", "Al: 3 Se at 2.46, 3 S at 2.60"], "polarisation_pC_per_m": {"r²SCAN+rVV10": -18.43, "r²SCAN": -18.27, "PBEsol": -17.17, "LDA": -17.44, "HSE06": -18.58}, "potential's_step_V": {"r²SCAN+rVV10": -2.081, "r²SCAN": -2.063, "PBEsol": -1.939, "LDA": -1.969, "HSE06": -2.098}, "gap_eV": {"r²SCAN+rVV10": 2.048, "r²SCAN": 2.113, "PBEsol": 1.547, "PBEsol with spin–orbit coupling": 1.42, "LDA": 1.492, "HSE06": 2.431}, "valence_and_conduction_edges_against_the_vacuum_above_eV": {"r²SCAN+rVV10": [-6.855, -4.807], "r²SCAN": [-6.88, -4.767], "PBEsol": [-6.441, -4.894], "PBEsol with spin–orbit coupling": [-6.312, -4.891], "LDA": [-6.609, -5.117], "HSE06": [-7.128, -4.698]}, "their_places": {"r²SCAN+rVV10": ["Γ", "M"], "PBEsol with spin–orbit coupling": ["Γ", "M"], "HSE06": ["Γ", "M"]}}, "other_forms'_energies_on_that_lattice_meV_per_cell": {"with sixfold metals and the middle anion centred (AbCaB)": {"r²SCAN+rVV10": 458.91, "r²SCAN": 506.37, "PBEsol": 283.53, "LDA": 272.79, "HSE06": 467.1}, "with sixfold metals and the middle anion off-centre": {"r²SCAN+rVV10": 219.08, "PBEsol": 130.18, "LDA": 122.72}, "with both metals fourfold": {"r²SCAN+rVV10": 217.88, "r²SCAN": 204.2}, "polar, but stacked as AbBaC": {"r²SCAN+rVV10": 7.77, "r²SCAN": 7.68, "PBEsol": 9.52, "LDA": 9.71}}, "other_forms'_energies_on_their_own_lattices_meV_per_cell": {"with sixfold metals and the middle anion centred (AbCaB)": {"r²SCAN+rVV10": 375.9, "r²SCAN": 420.73, "PBEsol": 203.38, "LDA": 195.02}, "with sixfold metals and the middle anion off-centre": {"r²SCAN+rVV10": 179.58, "r²SCAN": 208.66, "PBEsol": 75.39, "LDA": 67.19}, "with both metals fourfold": {"r²SCAN+rVV10": 195.65, "r²SCAN": 174.77}, "polar, but stacked as AbBaC": {"r²SCAN+rVV10": 7.78, "r²SCAN": 7.68, "PBEsol": 9.52, "LDA": 9.7}}, "reversal_with_the_lattice_held": {"barrier_meV_per_cell": {"r²SCAN+rVV10": 217.88, "r²SCAN": 204.21, "PBEsol": 130.19, "LDA": 122.72, "HSE06": 213.02}, "methods_agree_that_the_top_is_above_the_polar_form": "yes", "route": {"r²SCAN+rVV10": "By the form with both metals fourfold, which is its top to within 0.5 meV.", "r²SCAN": "By the form with both metals fourfold, which is its top to within 0.5 meV.", "PBEsol": "By the form with sixfold metals and the middle anion off-centre, which is its top to within 0.5 meV.", "LDA": "By the form with sixfold metals and the middle anion off-centre, which is its top to within 0.5 meV."}, "r²SCAN+rVV10_path": {"note": "The second half is the first one's image.", "distance_over_all_atoms_A": [0.0, 0.29, 0.57, 0.86, 1.15, 1.44, 1.69, 1.99], "energy_meV_per_cell": [0.0, 10.7, 37.8, 78.8, 128.5, 176.7, 206.3, 217.9], "polar_shift_A": [0.34, 0.34, 0.32, 0.28, 0.23, 0.15, 0.09, 0.0], "potential's_step_V": [-2.08, -2.07, -1.95, -1.73, -1.39, -0.94, -0.52, 0.0], "bonds_at_the_top_A": ["Al: 1 S at 2.22, 3 Se at 2.43, 1 S at 3.29, 1 S at 3.41"], "largest_force_left_at_the_top_eV_per_A": 0.003}}, "other_forms_in_larger_cells": {"search": "The learned potential PET-MAD relaxed 96 shaken starts in cells of 1×1, 2×1, 1×2, 3×1 and 2×2, on the polar form's lattice. It found no other form lower than 10 meV an atom above the polar one."}, "r²SCAN+rVV10_structure_relaxed_from_a_polar_start": {"cell_A": [[3.2043, -1.85, 0.0], [3.2043, 1.85, 0.0], [0.0, 0.0, 21.0]], "fractional_positions": {"Se": "0.0000 0.0000 0.3568; 0.0000 0.0000 0.6432", "Al": "0.3333 0.3333 0.4108; 0.6667 0.6667 0.5851", "S": "0.3333 0.3333 0.5142"}}, "run_times": ["r²SCAN+rVV10 relaxation in VASP, 12 runs (5 atoms): 94 to 1,001 s each on 8 vCPUs (AMD EPYC, Intel Xeon).", "r²SCAN+rVV10 single point and bands in VASP (5 atoms): 65 s on 8 vCPUs (AMD EPYC).", "r²SCAN+rVV10 relaxation in VASP, 2 runs (5 atoms): 385 to 471 s each on 16 vCPUs (AMD EPYC).", "r²SCAN+rVV10 elastic band in VASP (5 atoms): 544 s on 32 vCPUs (AMD EPYC).", "r²SCAN relaxation in VASP, 11 runs (5 atoms): 61 to 1,012 s each on 8 vCPUs (AMD EPYC, Intel Xeon).", "r²SCAN single point and bands in VASP (5 atoms): 52 s on 8 vCPUs (Intel Xeon).", "r²SCAN relaxation in VASP, 2 runs (5 atoms): 211 to 247 s each on 16 vCPUs (AMD EPYC).", "r²SCAN elastic band in VASP (5 atoms): 547 s on 32 vCPUs (AMD EPYC).", "PBEsol relaxation in VASP, 13 runs (5 atoms): 31 to 383 s each on 8 vCPUs (AMD EPYC, Intel Xeon).", "PBEsol single point and bands in VASP (5 atoms): 80 s on 8 vCPUs (AMD EPYC).", "PBEsol single point and bands with spin–orbit coupling in VASP (5 atoms): 120 s on 16 vCPUs (AMD EPYC).", "PBEsol elastic band in VASP (5 atoms): 446 s on 32 vCPUs (AMD EPYC).", "LDA relaxation in VASP, 13 runs (5 atoms): 29 to 480 s each on 8 vCPUs (AMD EPYC, Intel Xeon).", "LDA single point and bands in VASP (5 atoms): 43 s on 8 vCPUs (AMD EPYC).", "LDA elastic band in VASP (5 atoms): 180 s on 32 vCPUs (AMD EPYC).", "HSE06 single point in VASP, 3 runs (5 atoms): 179 to 305 s each on 32 vCPUs (AMD EPYC, Intel Xeon).", "r²SCAN+rVV10 single points with spin in VASP, 2 runs (5 atoms): 165 to 423 s each on 8 vCPUs (AMD EPYC).", "a search for other forms with the learned potential PET-MAD (20 atoms): 98 s on 16 vCPUs (Intel Xeon)."]}